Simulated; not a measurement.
{"formula": "Sb2Te3", "space_group": "R-3m", "property": "a dopant's or impurity's charge states, levels and formation energy", "of": {"defect": "interstitial F"}, "series": ["Guests between the atoms in Sb2Te3 (R-3m)", "F between the atoms in different crystals"], "results": {"r²SCAN+rVV10": {"method": {"name": "r²SCAN+rVV10 supercell at one k-point, searched from several starting structures in PBEsol, corrected for its size, and set against HSE06's band edges, with the energies of the states that are stable or nearly so from a larger supercell of 95 atoms at four k-points", "program": "VASP 6.6.1 for the supercells and the alignment of the band edges, and our DFT code for the host's permittivities, gap in HSE06 and competing phases, with our own scripts for the search, the relaxations and the size correction", "known_error": "As it's run here, against 10 measured levels of interstitials (all in Si or Ge), this method was 0.08 eV off on average, or 7% of the gap (18% at worst), where guessing mid-gap is 27% off. Any that it didn't find in the gap (2) count as at its edge. That passed our mark. For impurities of all sorts it missed our pass mark in Ge, since it lacked over a fifth of the levels and it often mistook the change from one guest to another: 29 levels were 24% of the gap off on average, and mostly too high. The tests of the method as it's run here weren't blind: the calculation, and our rules for which values count, were refined after results on those cases had been seen, though nothing was fitted to them. Formation energies were checked only for 8 interstitial 3d metals in Si, and were 0.43 eV (16%) from measured ones on average, and mostly too low.", "formation_energies": "They are VASP's, all raised by 0.05 eV, which is our DFT code's difference from it on single points at a charge of −1, each with its own elements. That is because VASP's PAW files here are lighter."}, "values": {"host_band_gap_in_HSE06_eV": 0.43, "stable_charges": [0, -1], "transition_levels": [{"charges": "0/-1", "rests_on": "a hydrogen-like model with r²SCAN's band mass", "above_valence_band_eV": 0.0, "below_conduction_band_eV": 0.43, "kind": "shallow acceptor"}], "formation_energy_with_fermi_level_at_valence_band_top_eV": {"0": 0.94, "-1": 0.94}, "formation_energy_with_fermi_level_in_mid_gap_eV": 0.72, "growth_for_these_energies": {"favours_the_defect": "most", "chemical_potentials_from_elements_at_0_K_eV": {"F": -3.24}, "in_equilibrium_with": ["elemental Te", "solid SbF₃ from the Materials Project"]}}, "bader_charges": {"method": "Bader's partition of r²SCAN+rVV10's density in our DFT code, on VASP's structures and spins, in units of e. They are usually much smaller than formal charges.", "by_the_cell's_charge": {"−1": {"guest": -0.8, "nearest_neighbours": [{"element": "Sb", "count": 1, "mean_charge": 0.95, "in_the_perfect_crystal": 0.59}]}}}, "second_code": {"method": "Our DFT code repeated the stable states in r²SCAN+rVV10 as single points on VASP's structures and spins, with its own PAW files and its own energies of the elements. It then searched each for a lower electronic state, with the spin free and the atoms held. The structures, the band edges, any change in a larger supercell and any hydrogen-like estimate are taken from the first calculation, so those aren't checked.", "formation_energy_from_the_elements_in_mid_gap": {"VASP_eV": -2.57, "dft_eV": -2.52, "difference_as_percent": 1.9}, "search_by_charge": {"−1": "It found no state more than 0.05 eV lower."}}}, "HSE06": {"method": {"name": "HSE06 supercell at one k-point, with the atoms relaxed from where r²SCAN+rVV10 left them after a search in PBEsol, and corrected for its size, with r²SCAN+rVV10's changes of energy in a larger supercell of 95 atoms at four k-points", "program": "Our DFT code, after the semilocal runs in VASP 6.6.1, with our own scripts for the search, the relaxations and the size correction", "known_error": "As it's run here, against 9 measured levels of interstitials (all in Si or Ge), this method was 0.13 eV off on average, or 12% of the gap (28% at worst), where guessing mid-gap is 26% off. Any that it didn't find in the gap (2) count as at its edge. That missed our pass mark, since it lacked over a fifth of the levels. It gave no value for 1 more. For impurities of all sorts it missed our pass mark in Ge, since it lacked over a fifth of the levels and it often mistook the change from one guest to another: 30 levels were 24% of the gap off on average, and mostly too high. The tests of the method as it's run here weren't blind: the calculation, and our rules for which values count, were refined after results on those cases had been seen, though nothing was fitted to them."}, "values": {"host_band_gap_eV": 0.47, "stable_charges": [0, -1], "transition_levels": [{"charges": "0/-1", "rests_on": "a hydrogen-like model with r²SCAN's band mass", "above_valence_band_eV": 0.0, "below_conduction_band_eV": 0.47, "kind": "shallow acceptor"}]}}, "DD-RSH-CAM": {"method": {"name": "DD-RSH-CAM supercell at one k-point, with the atoms relaxed from where r²SCAN+rVV10 left them after a search in PBEsol, and corrected for its size, with r²SCAN+rVV10's changes of energy in a larger supercell of 95 atoms at four k-points", "program": "Our DFT code, after the semilocal runs in VASP 6.6.1, with our own scripts for the search, the relaxations and the size correction", "known_error": "As it's run here, against 9 measured levels of interstitials (all in Si or Ge), this method was 0.23 eV off on average, or 20% of the gap (54% at worst), and mostly too high, where guessing mid-gap is 26% off. Any that it didn't find in the gap (2) count as at its edge. That missed our pass mark, since it lacked over a fifth of the levels. It gave no value for 1 more. For impurities of all sorts it missed our pass mark in Ge, since it lacked over a fifth of the levels and it often mistook the change from one guest to another: 30 levels were 23% of the gap off on average, and mostly too high. The tests of the method as it's run here weren't blind: the calculation, and our rules for which values count, were refined after results on those cases had been seen, though nothing was fitted to them."}, "values": {"host_band_gap_eV": 0.28, "stable_charges": [0, -1], "transition_levels": [{"charges": "0/-1", "rests_on": "a hydrogen-like model with r²SCAN's band mass", "above_valence_band_eV": 0.0, "below_conduction_band_eV": 0.28, "kind": "shallow acceptor"}]}}}, "formation_energy_from_the_elements_in_mid_gap": {"about": "The guest comes from its element at 0 K, and any atom that it replaces returns to its own, so no compound limits their chemical potentials. The Fermi level is in the middle of HSE06's gap, and each method has its own lowest charge there. The elements have r²SCAN's structures and magnetic orders in each method, but for weak moments and moves worth under 0.05 eV, and any change that r²SCAN found in a larger supercell is added in each. Unless it's noted otherwise, the r²SCAN and rev-vdW-DF2 values are VASP's, shifted by our DFT code's difference from it on single points in r²SCAN. The HSE06 value comes from the same code and supercells as its levels, with no dispersion forces. The rev-vdW-DF2 value comes from single points in VASP on r²SCAN's structures and spins, at each charge within 0.5 eV of the lowest in r²SCAN. HSE06's and rev-vdW-DF2's formation energies haven't been checked against measurements.", "r²SCAN+rVV10": {"program": "VASP, shifted towards our DFT code", "charge": -1, "energy_eV": -2.52}, "HSE06": {"program": "our DFT code", "charge": -1, "energy_eV": -2.27, "by_charge_with_fermi_level_at_valence_band_top_eV": {"−1": -2.04}}, "rev-vdW-DF2": {"program": "VASP, shifted towards our DFT code", "charge": -1, "energy_eV": -2.38}, "agreement": {"on_the_sign": "they agree", "spread_eV": 0.25, "spread_as_percent_of_the_mean_size": 10}}, "explaining_quantities": {"about": "These are for the first supercell, and the charges that came out stable, except those whose energy is only an estimate. Each functional relaxes from the last one's structure, and stops once it's predicted to gain under 8 meV more (16 in r²SCAN, after its first step), so distances may be a few hundredths of an Å off its own minimum, or still the last one's. One k-point can split bonds that should be equal, by as much as 6% for a soft centre in a narrow gap, and so a splitting of that size doesn't show a real distortion. A guest's move off its site may be false too. Orbitals are Kohn–Sham ones at the supercell's one k-point, which misses the band edges, and count from that functional's own valence-band top with no correction for the cell's charge, so they aren't transition levels. The nearest atoms needn't all be bonded.", "host_band_edges_on_r²SCAN+rVV10's_structure_with_the_mean_potentials_aligned": {"r²SCAN+rVV10": {"valence_band_top_eV": 0.0, "conduction_band_bottom_eV": 0.26}, "HSE06": {"valence_band_top_eV": -0.16, "conduction_band_bottom_eV": 0.27}}, "host_static_permittivity_in_r²SCAN_principal_values": [32.1, 232.4, 232.4], "r²SCAN+rVV10": {"moments_and_shares": "within VASP's atomic spheres", "by_charge": {"-1": {"nearest_atoms_Å": {"Sb": [2.04], "Te": [2.95, 2.99, 3.01]}, "largest_move_of_a_host_atom_Å": 0.75, "the_cell's_moment_μB": 0, "highest_filled_orbital": {"eV": -0.27, "percent_on_the_guest": 0}, "lowest_empty_orbital": {"eV": 0.41, "percent_on_the_guest": 0}}}}, "HSE06": {"moments_and_shares": "Hirshfeld's and Voronoi's, in our DFT code", "by_charge": {"-1": {"nearest_atoms_Å": {"Sb": [2.03], "Te": [2.97, 3.01, 3.02]}, "largest_move_of_a_host_atom_Å": 0.77, "the_cell's_moment_μB": 0, "highest_filled_orbital": {"eV": -0.27, "percent_on_the_guest": 0}, "lowest_empty_orbital": {"eV": 0.67, "percent_on_the_guest": 1}}}}, "DD-RSH-CAM": {"moments_and_shares": "Hirshfeld's and Voronoi's, in our DFT code", "by_charge": {"-1": {"nearest_atoms_Å": {"Sb": [1.99], "Te": [2.96, 3.0, 3.01]}, "largest_move_of_a_host_atom_Å": 0.77, "the_cell's_moment_μB": 0, "highest_filled_orbital": {"eV": -0.28, "percent_on_the_guest": 0}, "lowest_empty_orbital": {"eV": 0.49, "percent_on_the_guest": 1}}}}}, "structure": {"host": {"relaxed_in": "r²SCAN+rVV10", "relaxed_by": "our DFT code", "cell": {"a": 4.286, "c": 30.922}, "sites": [["Sb", "6c", 0, 0, 0.3973], ["Te", "3a", 0, 0, 0], ["Te", "6c", 0, 0, 0.2145]], "starting_structure": "a measured one from the Crystallography Open Database"}, "defect_in_r²SCAN+rVV10": {"supercell_vectors_Å": [[10.716, -3.712, 0.0], [-4.286, 2.475, -10.307], [0.0, 14.849, 0.0]], "the_16_nearest_atoms_from_the_guest_by_charge_Å": {"-1": [["Sb", -0.05, 0.02, -2.04], ["Te", 2.34, -1.43, -1.09], ["Te", -0.09, 2.81, -1.01], ["Te", -2.46, -1.36, -1.07], ["Te", 2.17, 1.21, 1.89], ["Te", -0.02, -2.49, 1.89], ["Te", -2.2, 1.24, 1.92], ["Sb", 0.02, -0.01, 3.62], ["Te", 4.2, 2.48, -1.08], ["Te", -0.07, -4.9, -1.1], ["Te", -4.3, 2.47, -1.12], ["Sb", 4.3, -0.02, -2.81], ["Sb", 2.1, 3.75, -2.83], ["Sb", 2.11, -3.75, -2.89], ["Sb", -2.19, 3.76, -2.83], ["Sb", -2.21, -3.74, -2.85]]}}}, "notes": {"on all the methods": ["Charges from +1 to −1 were calculated, in a supercell of 50 atoms whose images lie 11.3 Å apart. There, at one mean-value k-point, away from Γ, VASP relaxed 40 defect structures with PBEsol, and then, with r²SCAN+rVV10, the best at each charge that the defect held. A relaxation stops, often at its first step in the second functional, once it is predicted to gain under 4 meV more in the first or 8 meV in the second (16 after its first step), and that gain is counted. One that runs out of steps may have up to 50 meV left. The size correction (after Kumagai and Oba) uses a static permittivity of 32 to over 200 by axis. Across a direct gap of only 0.29 eV that permittivity may be too large, and so the correction too small. It may also be unconverged. Of the structures in PBEsol, 24 began from random places, at charges of +1 and −1, and seven of these came to no usable end. Where PBEsol left other forms near the best there, the lowest few were relaxed in r²SCAN+rVV10 too. Last, one in PBEsol began from the best structure of a nearby charge. That stage, with its finds carried to nearby charges, lowered the first supercell's own state by 0.23 eV at +1 and 0.24 eV at −1.", "Only its likeliest places and some random ones were calculated, so a lower one may have been missed.", "A guest that takes a host atom's site, and leaves that atom between the others, can count as this defect too, but the search often misses such forms. The values aren't compared with those of the two as separate defects, which may cost less.", "Only the nearest neighbours are listed, so longer bonds may be left out.", "Every value leaves out spin–orbit coupling, which in r²SCAN+rVV10 narrows the host's gap by 0.16 eV (59%).", "The host was relaxed with its symmetry kept. On a coarser k-mesh that both codes took, VASP's gap with the supercell's PAW files differs from our DFT code's in HSE06 by −0.080 eV (−18.4%), and in DD-RSH-CAM by −0.078 eV (−27.9%). The conduction-band bottom is set by our DFT code's gap, so depths below it from VASP's cells would change by as much against VASP's own.", "DD-RSH-CAM's share of exact exchange comes from the electronic permittivity in r²SCAN, and wasn't made self-consistent. Fitted to the screening in the random-phase approximation on r²SCAN's bands, its inverse range is 1.18 Å⁻¹.", "Spin–orbit coupling closes the host's gap in r²SCAN, or nearly does, and may invert its bands, so that gap's change may understate how far the edges move.", "The search can still miss a lower structure. In 91 settled defects of a random sample, twelve further random starting structures at each charge that they held lowered the least energy at some Fermi level by over 0.1 eV in 11, in r²SCAN's first supercell. The median of those falls was 0.4 eV (17% of the gap), and the largest 1.9 eV. Counting unstable charges too, 27 of 424 states fell by over 0.1 eV. This record's values include no such further random structures.", "At a charge of +1 and −1, the stage with random starts replaced the search's earlier state, for a gain of under 0.5 eV. That earlier state didn't go on to any larger supercell or hybrid, where it could be the lower. ", "To scale any error here, 0.1 eV is 23% of this crystal's gap in HSE06. The tests and other runs of ours that the methods' notes cite mostly used earlier builds of the programs."], "on r²SCAN+rVV10": ["Aligned by the mean electrostatic potential, HSE06's valence-band top lies 0.16 eV below r²SCAN+rVV10's, and its conduction-band bottom 0.02 eV above r²SCAN+rVV10's, whose gap is 0.26 eV with the supercell's settings. Unless it is said below, a deep level stays put while those edges move, so its depth changes by that edge's shift.", "With r²SCAN+rVV10, VASP also relaxed the states that are stable or nearly so in a larger supercell, of 95 atoms whose images lie 14.9 Å apart, and corrected them likewise. That changed their energies by −0.04 eV at −1. In that cell they and the perfect crystal were last relaxed with four k-points in place of one, which by itself changed their energies by up to 0.12 eV. The results include those changes, while the structures are the first cell's. Any other charge takes the change of the nearest one that was repeated. Counting from the valence-band top, the first cell alone gave (0/−1) shallow, under 0.01 eV from the valence-band top by a hydrogen-like model.", "The level (0/−1) is shallow: no deeper state of its hole was found by a search that began in PBEsol, and a hydrogen-like model with a calculated band mass of 0.13 free-electron masses binds it by under 0.01 eV. No positive state was found to be stable in the gap (though the crossing (+1/−1) lies only 0.16 eV inside the valence band).", "At a charge of −1, it has 1 Sb at 2.04 Å, and one Sb atom has moved 0.8 Å towards it.", "At a charge of +1 it or the atoms near it can rearrange, but the best such structure that was found misses being stable by 0.31 eV where it comes nearest: it has 1 Sb at 2.10 Å and 1 Te at 2.41 Å, and one Te atom has moved 1.0 Å away from it, and two Te have formed a bond of 2.78 Å.", "From its element at 0 K, whatever else that would form, it costs 3.24 eV less.", "F₂ is taken as no richer than at 1000 K and 1 bar, and all else is at 0 K.", "The chemical potentials rest on energies at 0 K in r²SCAN+rVV10, by our DFT code, of the elements, the host and any competing phases, each relaxed within its symmetry and searched for lower magnetic states in small cells. Those phases were picked from lists of known and predicted crystals by earlier calculations and learned potentials' estimates, so one may have been missed. Unmeasured cells that seem to be only the host with a little of the guest weren't counted."], "on HSE06": ["Our DFT code then relaxed the perfect cell and three of the defect's structures in HSE06, on the same lattice but without dispersion forces. The perfect cell's atoms moved by up to 0.03 Å, which gained 0.04 eV, and the defect's structures were given the same moves beforehand. The valence-band top and the gap of 0.47 eV are HSE06's by our DFT code for the crystal's own cell, whose atoms were relaxed likewise, but on a k-mesh and with its symmetry kept. That widened the gap by 0.04 eV.", "At each structure's end our DFT code searched for a lower electronic state, with the net spin free. The atoms were held in that search, so it can miss a state that is lower only once they have moved. For the states that count it found none more than 0.03 eV lower.", "With r²SCAN+rVV10, VASP also relaxed the states that are stable or nearly so in a larger supercell, of 95 atoms whose images lie 14.9 Å apart, and corrected them likewise. That changed their energies by −0.04 eV at −1. In that cell they and the perfect crystal were last relaxed with four k-points in place of one, which by itself changed their energies by up to 0.12 eV. HSE06 wasn't run in that cell, and its energies at those charges are given the same changes. Any other charge takes the change of the nearest one that was repeated.", "As the Fermi level rises through the gap, the defect's charge goes from 0 to −1. (0/−1) is shallow: no deeper state of its hole was found, and a hydrogen-like model with a calculated band mass of 0.13 free-electron masses binds it by under 0.01 eV. No positive state was found to be stable in the gap (though the crossing (+1/−1) lies only 0.08 eV inside the valence band).", "Counting from the valence-band top, the study from r²SCAN+rVV10's energies, in HSE06's gap of 0.43 eV on r²SCAN's structure, has (0/−1) shallow, under 0.01 eV from the valence-band top by a hydrogen-like model.", "At a charge of −1, it has 1 Sb at 2.03 Å, and one Sb atom has moved 0.8 Å towards it.", "At a charge of +1 it can rearrange, but the best such structure that was found misses being stable by 0.15 eV where it comes nearest: it has 1 Sb at 2.04 Å, and one Te atom has moved 1.1 Å away from it, and two Te have formed a bond of 2.75 Å.", "In HSE06 some of the charge is in a band at a charge of 0, so that state is left out.", "The defect's own relaxation in HSE06 gained 0.11 eV at +1 and 0.03 eV at −1.", "These further numbers aren't settled. A state at a charge of 0 isn't counted, since some of the charge is in a band. If it is counted, then by HSE06's own states, at +1, 0 and −1, (0/−1) lies 0.47 eV inside the valence band. The energy of so spread a hole depends on the cell. At its one k-point, the perfect crystal's highest filled level lies 0.29 eV below the valence-band top, and the hole gains up to 0.08 eV by exchange with itself.", "A shallow level's depth isn't the hybrid's own, since the model takes the mass and permittivity that the study in r²SCAN used."], "on DD-RSH-CAM": ["Our DFT code then relaxed the perfect cell and three of the defect's structures in DD-RSH-CAM, on the same lattice but without dispersion forces. The perfect cell's atoms moved by up to 0.01 Å, which gained 0.00 eV, and the defect's structures were given the same moves beforehand. The valence-band top and the gap of 0.28 eV are DD-RSH-CAM's by our DFT code for the crystal's own cell, whose atoms were relaxed likewise, but on a k-mesh and with its symmetry kept. That hardly changed the gap. DD-RSH-CAM's share of exact exchange falls from 100% at short range to 3% at long range, which is the inverse of the crystal's electronic permittivity, and is half way between at 0.4 Å.", "At each structure's end our DFT code searched for a lower electronic state, with the net spin free. The atoms were held in that search, so it can miss a state that is lower only once they have moved. For the states that count it found none more than 0.03 eV lower.", "With r²SCAN+rVV10, VASP also relaxed the states that are stable or nearly so in a larger supercell, of 95 atoms whose images lie 14.9 Å apart, and corrected them likewise. That changed their energies by −0.04 eV at −1. In that cell they and the perfect crystal were last relaxed with four k-points in place of one, which by itself changed their energies by up to 0.12 eV. DD-RSH-CAM wasn't run in that cell, and its energies at those charges are given the same changes. Any other charge takes the change of the nearest one that was repeated.", "As the Fermi level rises through the gap, the defect's charge goes from 0 to −1. (0/−1) is shallow: no deeper state of its hole was found, and a hydrogen-like model with a calculated band mass of 0.13 free-electron masses binds it by under 0.01 eV. No positive state was found to be stable in the gap (though the crossing (+1/−1) lies only 0.20 eV inside the valence band).", "Counting from the valence-band top, the study from r²SCAN+rVV10's energies, in HSE06's gap of 0.4 eV, has (0/−1) shallow, under 0.01 eV from the valence-band top by a hydrogen-like model.", "At a charge of −1, it has 1 Sb at 1.99 Å, and one Sb atom has moved 0.8 Å towards it.", "At a charge of +1 it can rearrange, but the best such structure that was found misses being stable by 0.40 eV where it comes nearest: it has 1 Sb at 2.01 Å, and one Te atom has moved 1.1 Å away from it, and two Te have formed a bond of 2.77 Å.", "In DD-RSH-CAM some of the charge is in a band at a charge of 0, so that state is left out.", "The defect's own relaxation in DD-RSH-CAM gained 0.09 eV at +1 and 0.03 eV at −1.", "These further numbers aren't settled. A state at a charge of 0 isn't counted, since some of the charge is in a band. If it is counted, then by DD-RSH-CAM's own states, at +1, 0 and −1, (0/−1) lies 0.52 eV inside the valence band. The energy of so spread a hole depends on the cell. At its one k-point, the perfect crystal's highest filled level lies 0.30 eV below the valence-band top, and the hole gains up to 0.05 eV by exchange with itself.", "A shallow level's depth isn't the hybrid's own, since the model takes the mass and permittivity that the study in r²SCAN used."]}, "run_times": ["HSE06 single point, with a search for lower states, in our DFT code (50 atoms): 1,602 s on 8 vCPUs (Intel Xeon).", "HSE06 relaxation, with a search for lower states, in our DFT code, 4 runs (50 to 51 atoms): 738 to 1,928 s each on 8 vCPUs (AMD EPYC, Intel Xeon).", "HSE06 band edges of the host in our DFT code, 2 runs (5 atoms): 18 to 57 s each on 16 vCPUs (AMD EPYC, Intel Xeon).", "HSE06 relaxation of the host's own cell in our DFT code (5 atoms): 22 s on 8 vCPUs (Intel Xeon).", "DD-RSH-CAM single point, with a search for lower states, in our DFT code (50 atoms): 1,150 s on 8 vCPUs (Intel Xeon).", "DD-RSH-CAM relaxation, with a search for lower states, in our DFT code, 4 runs (50 to 51 atoms): 1,024 to 2,504 s each on 8 vCPUs (AMD EPYC, Intel Xeon).", "DD-RSH-CAM band edges of the host in our DFT code, 2 runs (5 atoms): 19 to 20 s each on 16 vCPUs (AMD EPYC, Intel Xeon).", "DD-RSH-CAM relaxation of the host's own cell in our DFT code (5 atoms): 43 s on 8 vCPUs (Intel Xeon).", "HSE06 single point of a reference in our DFT code (2 atoms): 5 s on 8 vCPUs (AMD EPYC).", "r²SCAN+rVV10 single point, with a search for lower states, in our DFT code, 2 runs (50 to 51 atoms): 251 to 275 s each on 8 vCPUs (Intel Xeon).", "r²SCAN+rVV10 single point of a reference in our DFT code (2 atoms): 4 s on 8 vCPUs (AMD EPYC)."]}